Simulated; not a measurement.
{"formula": "RbNaPdSb2", "space_group": "Cmcm", "property": "band gap", "method": {"name": "HSE06, without phonons or spin–orbit coupling, but for the values that name the coupling", "program": "dft", "known_error": "In our tests HSE06 closed several narrow gaps, of up to 0.3 eV, and an optical one of 0.75 eV. A zero can also be false where the real crystal has a lower symmetry."}, "structure": {"cell": {"a": 6.128, "b": 17.194, "c": 5.725}, "sites": [["Rb", "4c", 0, 0.2015, 0.25], ["Na", "4c", 0, 0.5648, 0.25], ["Pd", "4a", 0, 0, 0], ["Sb", "8g", 0.2604, 0.903, 0.25]], "relaxed_in": "r²SCAN+rVV10", "starting_structure": "a calculated one, made by putting other elements into a structure from the Materials Project or the Crystallography Open Database and relaxing it with the learned potential PET-OMat"}, "values": {"band_gap_eV": 0.0, "band_gap_with_spin_orbit_eV": 0.0}, "ground_state": {"method": "r²SCAN+rVV10", "program": "dft", "energy_above_hull_meV_per_atom": 48, "band_gap_eV": 0.0, "band_gap_with_spin_orbit_eV": 0.0, "magnetic_order": "none"}, "notes_on_the_results": {"notes": ["The valence and conduction bands overlap, by at least 0.22 eV.", "When HSE06 is made self-consistent with spin–orbit coupling, any gap is still under 0.05 eV."]}, "run_times": {"this_property": ["HSE06 single point with band energies (10 atoms, 75 k-points, bands at 7 k-points): 64 s on 16 vCPUs (Intel Xeon).", "HSE06+SOC single point with band energies (10 atoms, 75 k-points, bands at 3 k-points): 2.4 min on 32 vCPUs (AMD EPYC).", "Together these used 93 vCPU-minutes."]}}